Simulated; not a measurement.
{"formula": "Ca2MnTiO6", "space_group": "I4/m", "property": "band gap", "method": {"name": "HSE06, without phonons or spin–orbit coupling", "program": "dft", "known_error": "In our tests on 44 magnetic insulators of 3d metals, HSE06 missed the measured gap, mostly an edge of absorption, by 0.7 eV on average, and was usually too wide."}, "notes": ["Whether the gap is direct is judged in the zone of the magnetic cell, which is twice as large as the crystal's primitive cell and folds its bands.", "Excitations within a partly filled d shell can absorb light far below this gap.", "The remaining notes are on the crystal's structure and ground state.", "A real form can lie above another if it is made at high pressure or temperature. DFT can also misrank two forms, as r²SCAN puts rutile above anatase, and hcp Co above bcc.", "r²SCAN+U can choose the wrong magnetic order, or give one to a crystal that really has none."], "caution": "The crystal's structure or ground state is in some doubt; see the notes after the results.", "structure": {"cell": {"a": 5.294, "c": 7.662}, "sites": [["Ca", "4d", 0, 0.5, 0.25], ["Mn", "2a", 0, 0, 0], ["Ti", "2b", 0, 0, 0.5], ["O", "4e", 0, 0, 0.2463], ["O", "8h", 0.1928, 0.2999, 0]], "relaxed_in": "r²SCAN+U (U = 1.7 eV on Mn and 1.4 eV on Ti)", "starting_structure": "a calculated one from the Open Quantum Materials Database"}, "values": {"band_gap_eV": 2.94, "gap_type": "direct", "least_direct_gap_eV": 2.94, "sizes_of_the_largest_moments_within_atomic_spheres_μB": {"Mn": 2.56}}, "ground_state": {"method": "r²SCAN+U", "program": "dft", "energy_above_hull_meV_per_atom": 13, "band_gap_eV": 1.89, "magnetic_order": "antiferromagnetic"}, "notes_on_the_results": {"notes": ["The remaining notes are on the crystal's structure and ground state.", "The crystal lies 13 meV per atom above another structure of this formula, one from the Materials Project in space group P2_1/c."]}, "run_times": {"this_property": ["HSE06 single point (20 atoms, 32 k-points, spin-polarised): 18 s on 16 vCPUs (AMD EPYC)."]}}